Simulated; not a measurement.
{"formula": "CsCaTbCl6", "space_group": "P312", "property": "refractive index and optical absorption", "method": {"name": "r²SCAN+rVV10 by independent particles, moved to HSE06's gap, without excitons, local fields, phonons or spin–orbit coupling", "program": "our DFT code", "known_error": "We have no test with 4f electrons held in the core, and in our tests on 54 other crystals with direct gaps over 1.2 eV, it missed the refractive index measured below the gap by 3% on average."}, "notes": ["The 4f electrons of Tb are held in the core, so every transition from or to them is missing, and the real crystal can absorb light below these onsets.", "The onsets rest on HSE06's gap, which is too narrow in such halides, and leave out excitons, which lower a real edge and so take back part of that error. In our tests on five, that gap lay from 1.5 eV under the measured edge of absorption to 0.3 above it.", "Coordinates of k are in the reciprocal axes of the conventional cell.", "The remaining notes are on the crystal's structure and ground state.", "Tb is calculated as trivalent, with its 4f electrons held in the core, so their moment and levels are left out. Its PAW file is pslibrary's, regenerated with an added f projector that was set by agreement with VASP.", "The gap in r²SCAN+rVV10 is usually too narrow, but the 4f levels that are left out, above all Pr's and Tb's, can really lie inside a wide gap, and make the real one narrower still."], "values": {"refractive_index_at_long_wavelengths": 1.61, "electronic_permittivity": 2.58, "refractive_index_at_589_nm": 1.63, "refractive_index_at_589_nm_by_polarisation": {"across c": 1.63, "along c": 1.62}, "birefringence_at_long_wavelengths": 0.004, "birefringence_at_589_nm": 0.004, "abbe_number": 44, "onset_of_direct_absorption_at_1_per_μm_eV": 7.01, "onset_above_band_gap_eV": 0.06, "onset_of_direct_absorption_at_10_per_μm_eV": 7.09, "direct_absorption_at_589_nm_per_μm": 0, "efficiency_of_an_ideal_solar_cell_0.5_μm_thick_by_direct_absorption_percent": 0.0}, "structure": {"cell": {"a": 7.076, "c": 7.309}, "sites": [["Cs", "1a", 0, 0, 0], ["Ca", "1d", "1/3", "2/3", 0.5], ["Tb", "1f", "2/3", "1/3", 0.5], ["Cl", "6l", 0.3863, 0.0077, 0.7105]], "relaxed_in": "r²SCAN+rVV10", "starting_structure": "a calculated one from the Alexandria database"}, "ground_state": {"method": "r²SCAN+rVV10", "program": "our DFT code", "energy_above_hull_meV_per_atom": 44, "magnetic_order_without_4f_moments": "none"}, "notes_on_the_results": {"notes": ["Every transition is moved up by 0.92 eV, which makes the least direct gap 7.01 eV, as in HSE06. The band gap in HSE06 is 6.95 eV, and without phonons nothing is absorbed between the two.", "The transition across r²SCAN+rVV10's least direct gap, at a point near k = (0.43, 0, 0), is weak: its Kane energy 2|p|²/m is 0.10 eV, as a mean over polarisations (0.06 across c and 0.18 along c). The first transition at that point whose mean Kane energy is 1 eV or more lies 0.25 eV higher. But absorption is strong just above that gap, so the transition across the least direct gap doesn't describe the edge.", "Up to 14 eV, the mean ε₂, smoothed by 0.1 eV, has peaks of 4.6 at 7.4 eV, 3.3 at 8.6 eV, 3.9 at 10.2 eV and 2.1 at 12.9 eV."]}, "run_times": {"this_property": ["Our DFT code, HSE06 single point with band energies (9 atoms, 3×3×3 k-mesh, bands at 7 k-points): 1.9 min on 16 vCPUs (Intel Xeon).", "Our DFT code, r²SCAN+rVV10 single point with independent-particle optics (9 atoms, 4×4×4 k-mesh, 105 bands, k·p interpolation between the k-points): 75 s on 4 vCPUs (Intel Xeon).", "Our DFT code, r²SCAN+rVV10 single point with independent-particle optics (9 atoms, 4×4×4 k-mesh, 1 k-point for the optics, 44 empty bands): 39 s on 4 vCPUs (Intel Xeon).", "Together these used 37 vCPU-minutes."]}}